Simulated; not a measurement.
{"formula": "BiSnTaO6", "space_group": "P-31c", "property": "relaxed structure and formation energy", "method": {"name": "r²SCAN", "program": "dft", "known_error": "On oxides and halides in our tests, it missed measured formation enthalpies by 0.07 eV per atom and volumes by 1% on average. Its competing phases and elements may have used one too. Put on one zero, their energies agreed within 0.13 meV per atom in nine of ten, but about one magnetic run in fifty ended in another state."}, "notes": ["A learned potential took the relaxation's first steps, and DFT finished it. No distortion of lower symmetry was looked for, except any that an order of spins or orbitals brings, so the crystal may be unstable against one.", "The values with spin–orbit coupling rest on a further run, with no atom moved. All the others leave it out. In our tests on four compounds of Pb, formation energies lay 0.12 eV per atom below measured enthalpies on average without the coupling, and 0.03 below with it.", "The hull is built from a list of measured and predicted phases of these elements, in the same method. Most of those were relaxed by a learned potential and then loosely by DFT, which in a few left the potential's cell as it was.", "In our tests the cohesive energies of 22 transition metals missed by 0.4 eV per atom on average, and a compound carries its elements' errors in proportion.", "Without spin–orbit coupling, which lowers free atoms of Tl, Pb, Bi and Po, the cohesive energy is too high.", "Our list of phases has no other structure of this formula, so none was compared.", "With spin–orbit coupling a gap in r²SCAN is usually too narrow, so it needn't be nearer the real one than the gap without."], "structure": {"cell": {"a": 5.369, "c": 9.865}, "sites": [["Bi", "2b", 0, 0, 0], ["Sn", "2c", "1/3", "2/3", 0.25], ["Ta", "2d", "2/3", "1/3", 0.25], ["O", "12i", 0.0097, 0.3707, 0.6392]], "relaxed_in": "r²SCAN", "before_relaxation": {"source": "a calculated one from the Alexandria database", "space_group": "P-31c", "cell": {"a": 5.425, "c": 9.963}, "sites": [["Bi", "2b", 0, 0, 0], ["Sn", "2c", "1/3", "2/3", 0.25], ["Ta", "2d", "2/3", "1/3", 0.25], ["O", "12i", 0.0111, 0.3703, 0.639]]}}, "values": {"formation_energy_eV_per_atom": -2.154, "energy_above_hull_meV_per_atom": 87, "cohesive_energy_eV_per_atom": 5.55, "band_gap_eV": 2.51, "gap_is_direct": true, "least_direct_gap_eV": 2.51, "density_g_per_cm3": 8.15, "volume_Å3_per_atom": 13.68, "magnetic_order": "none", "formation_energy_with_spin_orbit_eV_per_atom": -2.089, "band_gap_with_spin_orbit_eV": 2.32, "least_direct_gap_with_spin_orbit_eV": 2.32, "dimensions_of_bonding": 3, "is_polar": false, "nearest_neighbours_Å": {"Ta–O": 1.99, "Sn–O": 2.06, "Bi–O": 2.4}, "neighbours": {"Bi": "6 O at 2.40 Å [BiO₆ octahedron]", "Sn": "6 O at 2.06 Å [SnO₆ octahedron, angles 79 to 95°]", "Ta": "6 O at 1.99 Å [TaO₆ octahedron, angles 82 to 93°]", "O": "1 Ta at 1.99 Å, 1 Sn at 2.06 Å (Ta–O–Sn 100°) and 1 Bi at 2.40 Å"}, "shortest_distances_of_other_pairs_Å": {"Sn–Ta": 3.1, "Bi–Sn": 3.96, "Bi–Ta": 3.96}, "lowest_mixture_of_other_formulas": [{"formula": "BiTaO4", "space_group": "Pnna", "share_of_atoms": 0.667, "formation_energy_eV_per_atom": -2.427, "structure_is_from": "the Materials Project"}, {"formula": "SnO2", "space_group": "P4_2/mnm", "share_of_atoms": 0.333, "formation_energy_eV_per_atom": -1.869, "structure_is_from": "the Materials Project"}], "energy_above_that_mixture_meV_per_atom": 87}, "notes_on_the_results": {"notes": ["Through its 6 O, Bi shares corners with 6 Sn and 6 Ta. Through its 6 O, Sn shares edges with 3 Ta, and corners with 6 Bi. Through its 6 O, Ta shares edges with 3 Sn, and corners with 6 Bi.", "The formation energy is relative to rhombohedral Bi, grey Sn, bcc Ta and O₂ molecules.", "No moments survive from a start with parallel spins.", "The band gap is direct, at Γ.", "Without spin–orbit coupling, a wide gap in r²SCAN of an oxide of Bi is typically within about 10% of the measured edge of absorption."]}, "run_times": {"relaxation_and_ground_state": ["The learned potential PET-MAD, first guess at the structure, which DFT may not use (18 atoms): 11 s on 4 vCPUs (Intel Xeon).", "r²SCAN single point, 3 runs (18 atoms): from 8 s (32 k-points) to 16 s (196 k-points) on 4 vCPUs (AMD EPYC), summing to 38 s.", "r²SCAN relaxation (18 atoms, 48 k-points, 5 steps): 14 s on 4 vCPUs (AMD EPYC).", "r²SCAN single point with band energies (18 atoms, 48 k-points, bands at 51 k-points): 9 s on 16 vCPUs (AMD EPYC).", "r²SCAN single point with band energies (18 atoms, 48 k-points, bands at 3 k-points): 8 s on 4 vCPUs (AMD EPYC).", "r²SCAN+SOC single point with band energies, 2 runs (18 atoms, 32 k-points): 10 s (bands at 8 k-points) and 10 s (with a search for the band edges over many further k-points) on 16 vCPUs (AMD EPYC).", "Together these used 12 vCPU-minutes."]}}